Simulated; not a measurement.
{"series": "Films of N-terminated TiN(111) between two crystals of Al3Sc(111)", "what_changes": "the film's thickness", "about": "These values are gathered from the members' own records, and the series may have further members that aren't given here. A pair of members is compared in the methods that have both. The methods disagree on it if two put it in opposite orders, each by more than any stated margin, and it's otherwise too close to tell if one is within that margin. Signs are counted likewise. A percentage is null where the mean size is within the margin. Agreement between methods doesn't show that they're right.", "quantities": [{"quantity": "the specific resistance at 300 K, in fΩ m²", "methods_and_checks": ["Landauer transmission at zero bias between perfect leads, by plane-wave DFT, with every method on one structure. The value is 1/G − (1/G₁ + 1/G₂)/2, where G₁ and G₂ are the ballistic conductances of the two leads alone. This method missed its lab check. On sharp joins of 27 pairs of elemental metals, the main method differed from the resistances measured in cold, mostly sputtered multilayers by a factor of 1.8 on average, with 16 too high, and several off by over threefold. A magnet counted by a quarter of the sum of its two spins' resistances. Without the 4 pairs that mix most in those samples the mean factor was 1.6. Where two pairs' measurements differ by over 75%, it ordered them rightly 83% of the time. Through a layer of h-BN it was many orders of magnitude under the one measurement, whose transferred sheet may not have been in clean contact. We found no usable measurement for a conducting liner, a residue or a compound's join."], "members": [{"member": "3 atomic planes of N-terminated TiN(111)", "note": "1:4:1 cells of Al3Sc:TiN:Al3Sc, with their closest rows of metal atoms 0° apart and strains of up to 2.3%.", "r²SCAN": 4.6, "PBEsol": 4.24, "LAK": 4.73}, {"member": "7 atomic planes of N-terminated TiN(111)", "note": "1:4:1 cells of Al3Sc:TiN:Al3Sc, with their closest rows of metal atoms 0° apart and strains of up to 2.3%.", "r²SCAN": 4.82, "PBEsol": 4.39, "LAK": 5.05}, {"member": "11 atomic planes of N-terminated TiN(111)", "note": "1:4:1 cells of Al3Sc:TiN:Al3Sc, with their closest rows of metal atoms 0° apart and strains of up to 2.3%.", "r²SCAN": 4.79, "PBEsol": 4.41, "LAK": 5.01}], "agreement": {"margin": 0.02, "all methods": {"on_each_member's_sign": {"agree": 3, "disagree": 0}, "on_each_pair's_order": {"agree": 2, "disagree": 0, "too_close_to_tell": 1}}, "PBEsol against r²SCAN": {"on_each_member's_sign": {"agree": 3, "disagree": 0}, "on_each_pair's_order": {"agree": 2, "disagree": 0, "too_close_to_tell": 1}, "mean_difference": -0.39, "mean_absolute_difference_as_percent_of_the_mean_size": 8.2, "mean_absolute_difference_in_changes_between_members_as_percent_of_their_mean_size": 31.8}, "LAK against r²SCAN": {"on_each_member's_sign": {"agree": 3, "disagree": 0}, "on_each_pair's_order": {"agree": 3, "disagree": 0}, "mean_difference": 0.193, "mean_absolute_difference_as_percent_of_the_mean_size": 4.1, "mean_absolute_difference_in_changes_between_members_as_percent_of_their_mean_size": 45.5}}}, {"quantity": "the work of adhesion (the least, where several interfaces were parted), in J/m²", "methods_and_checks": ["Plane-wave DFT, at 0 K, with the other methods as single points. Works of adhesion missed our lab check, on 12 similar pairs, nearly all with Cu. Clean cells at 0 K differed from the measurements, most of which were made hot, by 99% of their size on average (10 too high)."], "members": [{"member": "3 atomic planes of N-terminated TiN(111)", "note": "1:4:1 cells of Al3Sc:TiN:Al3Sc, with their closest rows of metal atoms 0° apart and strains of up to 2.3%.", "r²SCAN": 3.82, "PBEsol": 4.44, "RPBE": 2.95}, {"member": "7 atomic planes of N-terminated TiN(111)", "note": "1:4:1 cells of Al3Sc:TiN:Al3Sc, with their closest rows of metal atoms 0° apart and strains of up to 2.3%.", "r²SCAN": 4.51, "PBEsol": 5.09, "RPBE": 3.6}, {"member": "11 atomic planes of N-terminated TiN(111)", "note": "1:4:1 cells of Al3Sc:TiN:Al3Sc, with their closest rows of metal atoms 0° apart and strains of up to 2.3%.", "r²SCAN": 4.55, "PBEsol": 5.13, "RPBE": 3.64}], "agreement": {"margin": 0.05, "all methods": {"on_each_member's_sign": {"agree": 3, "disagree": 0}, "on_each_pair's_order": {"agree": 2, "disagree": 0, "too_close_to_tell": 1}}, "PBEsol against r²SCAN": {"on_each_member's_sign": {"agree": 3, "disagree": 0}, "on_each_pair's_order": {"agree": 2, "disagree": 0, "too_close_to_tell": 1}, "mean_difference": 0.593, "mean_absolute_difference_as_percent_of_the_mean_size": 13.8, "mean_absolute_difference_in_changes_between_members_as_percent_of_their_mean_size": 5.5}, "RPBE against r²SCAN": {"on_each_member's_sign": {"agree": 3, "disagree": 0}, "on_each_pair's_order": {"agree": 2, "disagree": 0, "too_close_to_tell": 1}, "mean_difference": -0.897, "mean_absolute_difference_as_percent_of_the_mean_size": 20.9, "mean_absolute_difference_in_changes_between_members_as_percent_of_their_mean_size": 5.5}}}]}